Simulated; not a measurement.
{"formula": "Hf5NbSi4", "space_group": "P4/m", "property": "optical response and colour of a metal", "method": {"name": "r²SCAN", "program": "dft", "known_error": "In our tests on 21 metals, its reflectance near 633 nm missed the measured one by 4 percentage points in the median, but by 19 to 28 in copper, TiN and AuAl₂, and in an earlier test by 38 in VN."}, "notes": ["The spectrum is that of independent particles, without local fields or spin–orbit coupling. The free electrons' damping isn't calculated, but taken as 0.1 eV. The transitions between bands are smeared by 0.1 eV, and their lifetimes, which would smooth peaks and dips, are left out.", "A reflectance is a flat surface's at normal incidence, and the colour is that of its mirror reflection in daylight. They and ε are means over polarisations. The film is free-standing and has that mean ε, and the sunlight is AM1.5G. The sphere is far smaller than the wavelength, and a value for a range is a mean over photon energy.", "The lowest plasmon is taken as the first energy at which ε₁ rises through zero with an ε₂ under 2, or under 5 if that zero is sharp. The strongest peak of energy loss can lie far higher. Over 8 eV ε₁ often grazes zero, so the plasmon can be many eV wide, and another zero could have counted. Its energy hasn't been tested against measurement."], "structure": {"cell": {"a": 6.909, "c": 3.682}, "sites": [["Hf", "1a", 0, 0, 0], ["Hf", "4k", 0.179, 0.3298, 0.5], ["Nb", "1c", 0.5, 0.5, 0], ["Si", "4j", 0.1244, 0.6236, 0]], "relaxed_in": "r²SCAN", "starting_structure": "a calculated one, made by putting other elements into a structure from the Materials Project or the Crystallography Open Database and relaxing it with the learned potential PET-OMat"}, "values": {"unscreened_plasma_energy_of_free_electrons_eV": 3.77, "least_unscreened_plasma_energy_over_polarisations_eV": 3.71, "polarisation_of_plasmon_and_onset": "none, as they are those of the mean ε", "lowest_plasmon_eV": 18.69, "interband_onset_eV": null, "reflectance_percent": {"450 nm": 44, "550 nm": 48, "633 nm": 50, "650 nm": 51}, "permittivity_at_633_nm": {"ε1": 3.8, "ε2": 18}, "interband_ε2": {"0.5 eV": 46, "0.75 eV": 31, "1 eV": 25, "1.25 eV": 21, "1.5 eV": 21, "2 eV": 18, "3 eV": 14, "5 eV": 11}, "colour_CIELAB": {"L*": 75, "a*": 0, "b*": 4, "C*": 4}, "sunlight_absorbed_by_an_opaque_piece_percent": 48, "daylight_through_a_10_nm_film_percent": 26, "width_of_hyperbolic_range_eV": 0.0, "absorption_of_a_small_sphere_in_water_um2_per_um3": {"400 to 700 nm": 13, "700 to 1350 nm": 5.7}, "mean_interband_ε2_from_800_to_2500_nm": 27}, "ground_state": {"method": "r²SCAN", "program": "dft", "energy_above_hull_meV_per_atom": 3, "magnetic_order": "none"}, "notes_on_the_results": {"notes": ["The free electrons' plasma energy is 3.77 eV (3.8 across c and 3.7 along c). The mean ε₁ first rises through zero at 1.10 eV, but with an ε₂ of 23 that is too damped to count as a plasmon. The lowest zero that is sharp, or has little loss, is the plasmon at 18.69 eV.", "The mean ε₂ of the transitions between bands is already over 1 at 0.3 eV, the lowest energy that is looked at, so no onset is given. A clear window, in which it stays under 1 just above the plasmon, is looked for only where the plasmon lies under 5 eV.", "At 633 nm, depending on the polarisation, it reflects 51% across c and 47% along c, a contrast of 4 points.", "The absorption of a small sphere of it in water has no strong, clear peak between 0.5 and 5 eV, but rises to 42 μm² per μm³ by 5 eV. The sphere's plasmon needs ε₁ near −3.5 and a small ε₂.", "From 5.27 eV to 6.24 eV, ε₁ is negative for one polarisation and positive for another, and that is the widest of several such stretches. But to count as hyperbolic it has to be larger in size than ε₂ in both, and no such range is 0.05 eV wide. Within that stretch it comes nearest at 5.35 eV, where ε is 0.56 + 10i across c and −0.63 + 12i along c."]}, "run_times": {"this_property": ["r²SCAN single point with independent-particle optics (10 atoms, 350 k-points, 175-point k-mesh for the optics, 163 bands, k·p interpolation between the k-points): 77 s on 4 vCPUs (AMD EPYC)."]}}